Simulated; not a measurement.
{"formula": "Sr2YTaO6", "space_group": "I4/m", "property": "electronic permittivity and Born charges", "method": {"name": "HSE06 perturbation theory, with the ions held, on the structure from r²SCAN", "program": "dft", "known_error": "In our tests of HSE06 on 19 crystals without moments, the electronic permittivity was typically 2% from the measured one, and at worst 35% too low."}, "notes": ["The indices and the reflectance, at normal incidence, hold well below the gap and above the vibrations, and the polarisability is by Clausius and Mossotti's relation. A single permittivity is a mean over directions, and the single index and the reflectance follow from the mean electronic permittivity. The principal indices are listed lowest first, and the birefringence is their spread.", "Tensors have x along a and y in the plane of a and b, and a Born tensor is that of the atom at its site's listed position, with a row for each direction of the field. An element's sites are numbered in the structure's order.", "The values leave out spin–orbit coupling.", "The remaining notes are on the crystal's structure and ground state.", "A real form can lie above another if it is made at high pressure or temperature. DFT can also misrank two forms, as r²SCAN puts rutile above anatase, and hcp Co above bcc.", "In a wide-gap oxide of Ti, V, Nb, Ta, Mo or W, the gap in r²SCAN is typically 0 to 15% below the measured edge of absorption, by our tests."], "caution": "Some of these results are doubtful; see the notes after them.", "values": {"electronic_permittivity": 3.85, "refractive_index": 1.96, "principal_refractive_indices": [1.952, 1.952, 1.981], "birefringence": 0.028, "reflectance_below_the_gap": 0.105, "electronic_polarisability_Å3_per_formula_unit": 16.4, "electronic_permittivity_tensor": [[3.81, 0, 0], [0, 3.81, 0], [0, 0, 3.92]], "born_charges_e": [{"site": "Sr", "mean": 2.51, "tensor": [[2.4, -0.03, 0], [0.03, 2.4, 0], [0, 0, 2.72]]}, {"site": "Y", "mean": 4.37, "tensor": [[4.32, 0.39, 0], [-0.39, 4.32, 0], [0, 0, 4.46]]}, {"site": "Ta", "mean": 6.52, "tensor": [[6.52, -0.27, 0], [0.27, 6.52, 0], [0, 0, 6.51]]}, {"site": "O1", "mean": -2.64, "tensor": [[-1.76, -0.02, 0], [0.02, -1.76, 0], [0, 0, -4.41]]}, {"site": "O2", "mean": -2.65, "tensor": [[-3.36, -1.19, 0], [-1.19, -2.7, 0], [0, 0, -1.9]]}]}, "structure": {"cell": {"a": 5.795, "c": 8.411}, "sites": [["Sr", "4d", 0, 0.5, 0.25], ["Y", "2a", 0, 0, 0], ["Ta", "2b", 0, 0, 0.5], ["O", "4e", 0, 0, 0.2633], ["O", "8h", 0.2029, 0.3278, 0]], "relaxed_in": "r²SCAN", "starting_structure": "a calculated one from the Materials Project"}, "ground_state": {"method": "r²SCAN", "program": "dft", "energy_above_hull_meV_per_atom": 16, "magnetic_order": "none"}, "notes_on_the_results": {"notes": ["The structure's stability wasn't tested in HSE06. In r²SCAN a vibration at Γ is imaginary, at 93i cm⁻¹.", "The remaining notes are on the crystal's structure and ground state.", "The crystal lies 16 meV per atom above another structure of this formula, a measured one (COD 2100266) in space group P2_1/c."]}, "run_times": {"this_property": ["HSE06 single point (10 atoms, 16 k-points): 8 s on 16 vCPUs (AMD EPYC).", "HSE06 DFPT permittivity and Born charges with their ground state, 2 runs (10 atoms): 2.0 min (16 k-points) and 7.7 min (4×4×4 k-mesh, 4×4×4 k-mesh for the field's response in a reduced basis, 288-point k-mesh for the sum of the electric susceptibility, 2×2×2 k-mesh for the exact exchange in that response) on 16 vCPUs (AMD EPYC).", "Together these used 2.6 vCPU-hours."]}}